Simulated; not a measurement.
{"formula": "AgCuGa2Te2Se2", "space_group": "C2", "property": "spin–orbit splittings at the band edges", "method": {"name": "r²SCAN with spin–orbit coupling", "program": "dft", "known_error": "In our tests on 11 semiconductors with no atom heavier than tellurium, r²SCAN's split-off energies were typically 5% under the measured ones (in Carrier and Wei, arXiv:cond-mat/0403409), while its gaps are usually too narrow, and its spin splittings have had only one test against measurement (Sakano et al., arXiv:1205.3005)."}, "notes": ["The bands, and so the gap, were made self-consistent with spin–orbit coupling, with no atom moved.", "Coordinates of k are in the reciprocal axes of the conventional cell.", "The remaining notes are on the crystal's structure and ground state.", "r²SCAN+rVV10 puts Cu's and Ag's filled d levels too high, so such a compound's gap is typically 0.6 to 1.1 eV too narrow, and can close.", "With spin–orbit coupling a gap in r²SCAN+rVV10 is usually too narrow, so it needn't be nearer the real one than the gap without."], "caution": "Some of these results are doubtful; see the notes after them.", "structure": {"cell": {"a": 8.379, "b": 11.562, "c": 5.909, "beta": 134.19}, "sites": [["Ag", "2a", 0, 0, 0], ["Cu", "2b", 0, 0.7796, 0.5], ["Ga", "2a", 0, 0.5098, 0], ["Ga", "2b", 0, 0.2718, 0.5], ["Te", "4c", 0.2379, 0.6479, 0.985], ["Se", "4c", 0.2314, 0.3857, 0.4658]], "relaxed_in": "r²SCAN+rVV10", "starting_structure": "a calculated one from the Materials Project"}, "values": {"r²SCAN_gap_without_the_coupling_eV": 0.63, "r²SCAN_gap_with_the_coupling_eV": 0.5, "valence_top_at": "near k = (0.01, 0, −0.01)", "conduction_bottom_at": "near k = (0.01, 0, −0.01)", "valence_split_off_energy_eV": 0.39, "valence_spin_splitting_meV": 9, "valence_spin_splitting_coefficient_α_eV_Å": 0.63, "conduction_spin_splitting_meV": 3, "conduction_spin_splitting_coefficient_α_eV_Å": 0.4}, "ground_state": {"method": "r²SCAN+rVV10", "program": "dft", "energy_above_hull_meV_per_atom": 34, "magnetic_order": "none"}, "notes_on_the_results": {"notes": ["r²SCAN's gap with the coupling, 0.50 eV, is well under HSE06's with spin–orbit coupling, 1.03, which can make the spin splittings many times too large.", "Without the coupling, the valence edge at Γ has three levels within 145 meV. With it, the second pair of levels there lies 75 meV lower than the first, and the third 440 meV lower. That fits one threefold level which the crystal field has split, with a split-off energy of 385 meV, though the levels' orbitals weren't examined.", "Without the coupling, the conduction edge isn't a threefold level that lies clear of the other bands, so it gets no split-off energy.", "Spins at the valence edge: the band's two branches lie 9.3 meV apart. The edge lies 0.008 Å⁻¹ from Γ, where time reversal makes them meet, and 2.3 meV higher than the band there. Near Γ they part by 2αk, with a linear coefficient α of 0.63 eV Å along [1 0 −1] and next to nothing across it. The spins keep mostly to one axis, along [2 0 3]. Their component along it makes up 100% of their squared length, with each direction of k weighted by its splitting squared. By the same measure, Rashba's pattern makes up 53%.", "Spins at the conduction edge: the band's two branches lie 3.0 meV apart. The edge lies 0.004 Å⁻¹ from Γ, where time reversal makes them meet, and under 1 meV lower than the band there. Near Γ they part by 2αk, with a linear coefficient α of 0.40 eV Å along [3 0 −2], 0.19 roughly along [2 0 3], and 0.09 at right angles to both. The spins mix Rashba's pattern with a radial one. Their component along any one axis makes up at most 79% of their squared length, with each direction of k weighted by its splitting squared. By the same measure, Rashba's pattern makes up 85%."]}, "run_times": {"this_property": ["r²SCAN single point, 2 runs (8 atoms): 13 s (48 k-points) and 40 s (200 k-points) on 4 vCPUs (AMD EPYC).", "r²SCAN single point with band energies (8 atoms, 120 k-points, bands at 180 k-points): 23 s on 16 vCPUs (AMD EPYC).", "r²SCAN single point with band energies (8 atoms, 120 k-points, bands at 5 k-points): 24 s on 4 vCPUs (AMD EPYC).", "r²SCAN+SOC single point with band energies (8 atoms, 75 k-points, with a search for the band edges over many further k-points): 2.0 min on 16 vCPUs (AMD EPYC).", "Together these used 44 vCPU-minutes."]}}